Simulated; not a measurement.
{"what": "the In 3d, Zn 2p and O 1s XPS lines at a defect", "defect": "a vacancy of O", "place": "6.4 Å into the amorphous InGaZnO₄ from interface 1, amorphous InGaZnO₄ under amorphous Al₂O₃", "stack": "amorphous Al₂O₃ on amorphous InGaZnO₄", "series": ["XPS lines: the O vacancy in a stack of amorphous Al₂O₃ on amorphous InGaZnO₄, by its depth at interface 1, amorphous InGaZnO₄ under amorphous Al₂O₃"], "model": "The clean cell has 270 atoms and is 11.0 × 11.0 Å in the plane. It repeats 14 Å of amorphous InGaZnO₄ and 11 Å of amorphous Al₂O₃, with no vacuum. The periodic stack has 14 Å of amorphous InGaZnO₄ and 11 Å of amorphous Al₂O₃, with two abrupt interfaces and no hydrogen. Both glasses were melted and quenched together, with walls to keep their cations from mixing, on the learned potential NEP89, and then annealed on the learned potential PET-MAD, while a restraint kept the layers from polarising along the normal. This one was chosen from 8 that r²SCAN relaxed, by their energies, gaps, built-in fields and odd coordinations. r²SCAN aged it by keeping whichever of 630 local disturbances lowered it, and relaxed its atoms and its period at a fixed area. The disorder of so small a cell leaves a built-in field of about 0.4 V/nm in the amorphous InGaZnO₄, in r²SCAN. It is one model of many possible local structures.", "method": "XPS binding energies by ΔSCF in VASP 6.6.1, with plane waves to 420 eV and PAW potentials, in the screened hybrid HSE06, the meta-GGA r²SCAN and the GGA PBEsol, each self-consistent. A binding energy is the total energy with one core electron taken from one atom, less the ground state's, with the atoms held. The valence electrons relax about the hole. The hole is spherical and has no spin, and the other core electrons are frozen, so there are no multiplets, spin–orbit splittings, satellites or widths. The structures were relaxed beforehand in our DFT code's HSE06. The runs have the one k-point (¼, ¼, ¼). The electron leaves the cell, and the hole's periodic images are removed by this study's own solution of Komsa and Pasquarello's model, with the layers' calculated optical permittivities. That leaves a lone hole at its nearest interface, with the thick layer on each side going on for ever, and with any layer of under 8.5 Å between them as it is. No layer has free carriers. The defect has the lowest form that a search found near its site, from starts that were built by rule or proposed by learned potentials. It's named as it was built, and its bonds show what it became. Only a few of the added and near atoms have a hole. Most near ones were picked for a bond to an added atom or for the largest change of their potential in our DFT code, so they aren't typical. Each charge has the spin that a search for lower electronic states found in our DFT code, and keeps it with the hole. Of the charges that stayed at the defect, those given are up to three that HSE06 has lowest as the Fermi level crosses the upper half of the gap of amorphous InGaZnO₄, with the one at its top, and the neutral one of a bare O vacancy. None under −4 was tried, and those over +4 only for some impurities and added protons. The defect's own images are removed by that model too, with static permittivities, and its cell is lined up with the clean stack at the far atoms. The PAW files are Al_GW, Ga_d, In_d, O and Zn. VASP's warning from BRMIX comes once, as a charged cell's run starts from neutral atoms' densities, and is harmless there. Where mixing didn't settle, a run went on by direct minimisation, and any error from FEXCP is that first try's.", "known_errors": "Against measurements, this study's HSE06 values (r²SCAN's at metals) were off on average by 0.32 eV (28.4%) in 55 shifts of atoms at interfaces or defects (with the right sign in 50 of the 51 of 0.3 eV or more), 0.33 eV (12.1%) in 16 shifts between layers (with the right sign in 16 of the 16 of 0.3 eV or more) and 0.42 eV (42% of a typical shift of 1 eV) in 38 lines counted from another element's or from a metal's Fermi level. Our marks are 25% with nine right signs in ten for each of the first two groups, and 0.5 eV for the third. By those, the first misses. Without GeO₂'s values, whose miss led us to change Ge's PAW file, the first group was 0.29 eV (26.6%) off, and the first misses. 49 more measured values have no calculated one. A measured peak's assignment to a bonding is itself often inferred, and some were measured on another shell, as Ga's and Ge's 3d. Of the shifts in the first two groups, In's 2 were 0.20 eV (41%) off, too small; O's 12 were 0.50 eV (32.1%) off. As a test of the frozen core, HSE06's shifts between gas molecules were set against all-electron ΔSCF in PySCF: In 3d was, in one shift, within 0.01 eV (1%); Zn 2p was, on average over 2 shifts, 0.07 eV (5%) too small; O 1s was, on average over 15 shifts, 0.02 eV (1%) off. In r²SCAN, a cell of twice the area moved six shifts in three clean stacks by up to 0.04 eV (4% of a shift of 1 eV), and a 4 × 4 mesh of k-points by up to 0.01. A shift between two layers includes this model's interface dipole. Its error can only be judged from the band offsets, which have the functional's own error too. In our DFT code's HSE06 its barrier for holes from amorphous InGaZnO₄ into amorphous Al₂O₃, as a mean over its interfaces, is 1.21 eV (127%) under one laboratory's measurement, and has the opposite sign, so which side's band edge is the higher is probably wrong here. Over this study's defects the size checks average 0.02, 0.03 and 0.07 eV at charges 0, ±1 and ±2 (about 9, 3 and 6% of the initial-state changes), though far-reaching forms have none. At ±3 and ±4, where few have one, the correction for the defect's images averages 0.4 eV (25%). No higher charge has one, so those are the least sure. ", "notes": ["With the defect in charge +2, the defect has rebonded, and left the site at which it was built; O243 lies 1.5 Å from its own site in the clean stack; 10 bonds beyond the defect's own atoms have formed or broken, so the changes include a rearrangement of the stack."], "conventions": "A shift is positive where the binding energy is higher, and counts from a layer's mean line in the clean stack: In 3d, Zn 2p and O 1s from that of the amorphous InGaZnO₄ and O 1s from that of the amorphous Al₂O₃. A mean line is that of the layer's regular inner atoms, with their mean initial state and the mean screening of up to three of them. A shift's initial-state part is that of the core's Kohn–Sham level in the ground state, and its final-state part is the rest, which comes from how the hole is screened. Where both layers have an element, each atom's shift counts from the layer in which it lies. No shift between the two layers is given, since this model's interface dipole is probably far from a real stack's. Each binding energy is calculated as a difference from the same line in a gas, and put on an absolute scale by the measured Zn 2p₃/₂ at 1029.1 eV in Zn (as given in J. Chem. Phys., 68, 696, 1978) and O 1s at 539.9 eV in H₂O (as given in Huang, J. Chem. Theory Comput., 20, 7990, 2024). A shift uses no measured value. The valence edge of amorphous InGaZnO₄ is its bulk's, at the layer's middle in the clean stack, in each functional's own bands, and a crystal's includes spin–orbit coupling. Its distance from this cell's last filled level is our DFT code's, with r²SCAN's for PBEsol. A measurement from the Fermi level is higher by that level's height over the edge. An IAO charge is an atom's charge in our DFT code's intrinsic atomic orbitals, in HSE06, without the hole. Atoms keep their numbers in the clean stack. A depth counts from the plane that divides two layers, which an interface's own atoms can lie on either side of. Interface 1 is amorphous InGaZnO₄ under amorphous Al₂O₃. Interface 2 is amorphous InGaZnO₄ over amorphous Al₂O₃. Added atoms follow the last. A change is an atom's binding energy with the defect, less its own in the clean stack. Places in Å count from the defect's centre, with z across the layers. A size check is what a cell of twice the area, relaxed again, would add to a line's initial-state part, going by the potential at that atom in our DFT code's HSE06. The values don't include it.", "mean_lines_of_the_clean_stack": [{"line": "In 3d", "layer": "amorphous InGaZnO₄", "inner_atoms": 13, "of_which_a_hole_counts_in_the_mean": 3, "shift_eV": "the zero", "In 3d binding energy from the valence edge of amorphous InGaZnO₄, less that of gaseous InCl₃ from the vacuum, eV": {"HSE06": -11.09, "r²SCAN": -10.32, "PBEsol": -10.08}, "standard_deviation_of_their_initial_state_shifts_in_PBEsol_eV": 0.17, "slope_of_the_layer's_initial_state_shifts_along_z_in_PBEsol_eV_per_nm": -0.08, "part of the line that is screening by the other layers, in the continuum model, eV": 0.02}, {"line": "Zn 2p", "layer": "amorphous InGaZnO₄", "inner_atoms": 12, "of_which_a_hole_counts_in_the_mean": 3, "shift_eV": "the zero", "Zn 2p₃/₂ binding energy from the valence edge of amorphous InGaZnO₄, eV": {"HSE06": 1019.09, "r²SCAN": 1019.77, "PBEsol": 1019.91}, "standard_deviation_of_their_initial_state_shifts_in_PBEsol_eV": 0.21, "slope_of_the_layer's_initial_state_shifts_along_z_in_PBEsol_eV_per_nm": -0.08, "part of the line that is screening by the other layers, in the continuum model, eV": 0.03}, {"line": "O 1s", "layer": "amorphous InGaZnO₄", "inner_atoms": 45, "of_which_a_hole_counts_in_the_mean": 3, "shift_eV": "the zero", "O 1s binding energy from the valence edge of amorphous InGaZnO₄, eV": {"HSE06": 527.74, "r²SCAN": 528.57, "PBEsol": 528.93}, "standard_deviation_of_their_initial_state_shifts_in_PBEsol_eV": 0.34, "slope_of_the_layer's_initial_state_shifts_along_z_in_PBEsol_eV_per_nm": -0.08, "part of the line that is screening by the other layers, in the continuum model, eV": 0.02}, {"line": "O 1s", "layer": "amorphous Al₂O₃", "inner_atoms": 40, "of_which_a_hole_counts_in_the_mean": 3, "shift_eV": "the zero", "standard_deviation_of_their_initial_state_shifts_in_PBEsol_eV": 0.42, "slope_of_the_layer's_initial_state_shifts_along_z_in_PBEsol_eV_per_nm": 0.22, "part of the line that is screening by the other layers, in the continuum model, eV": -0.05}], "the_same_atoms_in_the_clean_stack": [{"atom": "In33", "place": "6.0 Å into the amorphous InGaZnO₄ from interface 2", "bonds_angstrom": {"O247": 2.048, "O75": 2.083, "O67": 2.147, "O237": 2.238, "O243": 2.262}, "iao_charge": 1.1, "In 3d shift, eV": {"HSE06": -0.01, "r²SCAN": -0.01, "PBEsol": -0.01}, "parts_of_PBEsol's_shift_eV": {"initial_state": 0.01, "final_state": -0.02}}, {"atom": "Zn50", "place": "6.8 Å into the amorphous InGaZnO₄ from interface 1", "bonds_angstrom": {"O258": 1.974, "O195": 2.002, "O224": 2.043, "O75": 2.081, "O243": 2.276}, "iao_charge": 1.53, "Zn 2p shift, eV": {"HSE06": -0.44, "r²SCAN": -0.42, "PBEsol": -0.39}, "parts_of_PBEsol's_shift_eV": {"initial_state": -0.41, "final_state": 0.02}}, {"atom": "O243", "place": "5.5 Å into the amorphous InGaZnO₄ from interface 2", "bonds_angstrom": {"Ga17": 1.862, "Zn58": 1.996, "In33": 2.262, "Zn50": 2.276}, "iao_charge": -1.01, "O 1s shift, eV": {"HSE06": -0.18, "r²SCAN": -0.18, "PBEsol": -0.16}, "parts_of_PBEsol's_shift_eV": {"initial_state": -0.2, "final_state": 0.04}}, {"atom": "O224", "place": "4.9 Å into the amorphous InGaZnO₄ from interface 1", "bonds_angstrom": {"Ga6": 1.828, "Zn50": 2.043, "In38": 2.094}, "bond_angles_degrees": [108, 117, 122], "iao_charge": -0.96, "O 1s shift, eV": {"HSE06": -0.45, "r²SCAN": -0.44, "PBEsol": -0.38}, "parts_of_PBEsol's_shift_eV": {"initial_state": -0.48, "final_state": 0.1}}], "with_the_defect": [{"charge": "+2", "net_spin_moment_mu_B": 0, "Fermi levels at which our DFT code's HSE06 has it lowest of the charges that stayed at the defect, in eV over the valence edge of amorphous InGaZnO₄ where that layer comes nearest, in a gap of 2.62 eV": [0.0, 2.62], "place": "6.4 Å into the amorphous InGaZnO₄ from interface 1", "new_bonds_angstrom": {"Ga4–O247": 2.12, "In36–O243": 2.45, "Zn56–O224": 2.17, "Zn58–O257": 1.99, "Al146–O213": 2.23}, "broken_bonds_angstrom": {"Ga17–O238": 2.36, "In22–O131": 3.23, "In31–O206": 2.72, "In35–O65": 2.93, "In40–O103": 2.79, "Zn58–O243": 4.52, "Zn60–O68": 2.82}, "atoms_with_a_hole": [{"atom": "In33", "which": "2.3 Å from the defect's centre", "place": "5.9 Å into the amorphous InGaZnO₄ from interface 2", "bonds_angstrom": {"O247": 2.066, "O237": 2.086, "O243": 2.114, "O67": 2.252}, "iao_charge": 1.1, "In 3d shift, eV": {"HSE06": 0.92, "r²SCAN": 0.87, "PBEsol": 0.74}, "parts_of_PBEsol's_shift_eV": {"initial_state": 0.84, "final_state": -0.1}, "change_eV": {"HSE06": 0.93, "r²SCAN": 0.87, "PBEsol": 0.75}, "parts_of_PBEsol's_change_eV": {"initial_state": 0.82, "final_state": -0.07}, "size_check_eV": -0.01}, {"atom": "Zn50", "which": "2.1 Å from the defect's centre", "place": "6.8 Å into the amorphous InGaZnO₄ from interface 1", "bonds_angstrom": {"O195": 1.934, "O258": 1.966, "O224": 1.994, "O243": 2.086}, "iao_charge": 1.51, "Zn 2p shift, eV": {"HSE06": 0.45, "r²SCAN": 0.41, "PBEsol": 0.37}, "parts_of_PBEsol's_shift_eV": {"initial_state": 0.41, "final_state": -0.04}, "change_eV": {"HSE06": 0.89, "r²SCAN": 0.83, "PBEsol": 0.76}, "parts_of_PBEsol's_change_eV": {"initial_state": 0.81, "final_state": -0.05}, "size_check_eV": -0.01}, {"atom": "O243", "which": "1.2 Å from the defect's centre", "place": "6.8 Å into the amorphous InGaZnO₄ from interface 2", "bonds_angstrom": {"Ga17": 1.968, "Zn50": 2.086, "In33": 2.114, "In36": 2.45}, "iao_charge": -0.9, "O 1s shift, eV": {"HSE06": 1.03, "r²SCAN": 0.97, "PBEsol": 0.88}, "parts_of_PBEsol's_shift_eV": {"initial_state": 1.03, "final_state": -0.15}, "change_eV": {"HSE06": 1.22, "r²SCAN": 1.15, "PBEsol": 1.04}, "parts_of_PBEsol's_change_eV": {"initial_state": 1.24, "final_state": -0.2}, "size_check_eV": -0.04}, {"atom": "O224", "which": "2.4 Å from the defect's centre", "place": "5.0 Å into the amorphous InGaZnO₄ from interface 1", "bonds_angstrom": {"Ga6": 1.916, "Zn50": 1.994, "Zn56": 2.165, "In38": 2.286}, "iao_charge": -1.03, "O 1s shift, eV": {"HSE06": 0.76, "r²SCAN": 0.73, "PBEsol": 0.68}, "parts_of_PBEsol's_shift_eV": {"initial_state": 0.76, "final_state": -0.08}, "change_eV": {"HSE06": 1.2, "r²SCAN": 1.16, "PBEsol": 1.06}, "parts_of_PBEsol's_change_eV": {"initial_state": 1.24, "final_state": -0.18}, "size_check_eV": 0.08}], "near_atoms_angstrom": {"O243": [-0.46, -0.51, -1.03], "Zn56": [0.96, 1.18, 1.38], "Zn50": [-1.77, 0.99, -0.43], "In36": [0.65, -1.91, 0.65], "In33": [1.29, 0.35, -1.84], "O224": [-1.18, 1.49, 1.41], "O237": [1.78, 1.74, -0.36], "O206": [1.85, -0.53, 1.62], "O245": [-1.3, -2.53, 0.85], "O242": [2.28, -1.75, -0.86], "Ga17": [-1.39, -1.86, -2.13], "O258": [-3.41, 0.12, 0.21], "Ga13": [-2.97, -1.67, 0.76], "O67": [0.43, 2.15, -2.89], "O195": [-2.38, 2.32, -1.7], "Ga6": [-2.58, 0.86, 2.56], "O95": [-3.05, -1.95, -1.27]}, "PBEsol's initial-state changes of the near atoms' lines, with no hole, eV": {"O243 1s": 1.24, "Zn56 2p": 0.76, "Zn50 2p": 0.81, "In36 3d": 0.66, "In33 3d": 0.82, "O224 1s": 1.24, "O237 1s": 0.78, "O206 1s": 0.62, "O245 1s": 0.41, "O242 1s": 0.7, "Ga17 2p": 0.63, "O258 1s": 0.37, "Ga13 2p": 0.31, "O67 1s": 0.55, "O195 1s": 0.55, "Ga6 2p": 0.49, "O95 1s": 0.46}}, {"charge": "0", "net_spin_moment_mu_B": 0, "Fermi levels at which our DFT code's HSE06 has it lowest of the charges that stayed at the defect, in eV over the valence edge of amorphous InGaZnO₄ where that layer comes nearest, in a gap of 2.62 eV": "none", "place": "6.4 Å into the amorphous InGaZnO₄ from interface 1", "new_bonds_angstrom": {"In33–In36": 3.0, "Zn56–O224": 2.27, "O82–Al176": 2.12}, "broken_bonds_angstrom": {"In36–O70": 3.04, "O82–Al149": 2.65}, "atoms_with_a_hole": [{"atom": "In33", "which": "2.0 Å from the defect's centre", "place": "6.0 Å into the amorphous InGaZnO₄ from interface 2", "bonds_angstrom": {"O247": 2.078, "O67": 2.189, "O237": 2.251, "O243": 2.288, "In36": 3.001}, "iao_charge": 0.74, "In 3d shift, eV": {"HSE06": -0.4, "r²SCAN": -0.35, "PBEsol": -0.25}, "parts_of_PBEsol's_shift_eV": {"initial_state": 0.34, "final_state": -0.59}, "change_eV": {"HSE06": -0.39, "r²SCAN": -0.34, "PBEsol": -0.24}, "parts_of_PBEsol's_change_eV": {"initial_state": 0.33, "final_state": -0.57}, "size_check_eV": -0.04}, {"atom": "Zn50", "which": "2.3 Å from the defect's centre", "place": "7.0 Å into the amorphous InGaZnO₄ from interface 1", "bonds_angstrom": {"O195": 1.936, "O258": 1.965, "O224": 2.024, "O243": 2.061}, "iao_charge": 1.5, "Zn 2p shift, eV": {"HSE06": 0.01, "r²SCAN": 0.05, "PBEsol": 0.07}, "parts_of_PBEsol's_shift_eV": {"initial_state": 0.26, "final_state": -0.19}, "change_eV": {"HSE06": 0.46, "r²SCAN": 0.47, "PBEsol": 0.47}, "parts_of_PBEsol's_change_eV": {"initial_state": 0.66, "final_state": -0.19}, "size_check_eV": -0.06}, {"atom": "O243", "which": "2.5 Å from the defect's centre", "place": "5.7 Å into the amorphous InGaZnO₄ from interface 2", "bonds_angstrom": {"Ga17": 1.891, "Zn58": 2.053, "Zn50": 2.061, "In33": 2.288}, "iao_charge": -1.03, "O 1s shift, eV": {"HSE06": 0.03, "r²SCAN": 0.06, "PBEsol": 0.14}, "parts_of_PBEsol's_shift_eV": {"initial_state": 0.35, "final_state": -0.21}, "change_eV": {"HSE06": 0.22, "r²SCAN": 0.24, "PBEsol": 0.3}, "parts_of_PBEsol's_change_eV": {"initial_state": 0.56, "final_state": -0.26}, "size_check_eV": -0.03}, {"atom": "O224", "which": "2.4 Å from the defect's centre", "place": "5.1 Å into the amorphous InGaZnO₄ from interface 1", "bonds_angstrom": {"Ga6": 1.914, "Zn50": 2.024, "In38": 2.254, "Zn56": 2.271}, "iao_charge": -1.01, "O 1s shift, eV": {"HSE06": 0.22, "r²SCAN": 0.22, "PBEsol": 0.26}, "parts_of_PBEsol's_shift_eV": {"initial_state": 0.45, "final_state": -0.19}, "change_eV": {"HSE06": 0.67, "r²SCAN": 0.66, "PBEsol": 0.65}, "parts_of_PBEsol's_change_eV": {"initial_state": 0.93, "final_state": -0.28}, "size_check_eV": -0.03}], "near_atoms_angstrom": {"In36": [0.6, -1.68, 0.31], "Zn56": [0.97, 1.09, 1.29], "In33": [0.8, 0.47, -1.77], "Zn50": [-1.92, 1.05, -0.55], "O224": [-1.26, 1.51, 1.31], "O243": [-1.37, -0.17, -2.11], "O206": [1.82, -0.67, 1.76], "O237": [1.85, 1.86, -0.33], "O245": [-1.31, -2.46, 0.87], "O242": [2.49, -1.94, -0.72], "O258": [-3.44, 0.13, 0.29], "Ga17": [-1.75, -2.02, -2.26], "Ga13": [-3.01, -1.71, 0.79], "O67": [0.41, 2.39, -2.74], "Ga6": [-2.66, 0.85, 2.43], "O241": [0.89, 2.68, 2.48], "O195": [-2.46, 2.48, -1.74]}, "PBEsol's initial-state changes of the near atoms' lines, with no hole, eV": {"In36 3d": 0.47, "Zn56 2p": 0.59, "In33 3d": 0.33, "Zn50 2p": 0.66, "O224 1s": 0.93, "O243 1s": 0.56, "O206 1s": 0.33, "O237 1s": 0.32, "O245 1s": 0.19, "O242 1s": 0.15, "O258 1s": 0.28, "Ga17 2p": 0.22, "Ga13 2p": 0.12, "O67 1s": 0.05, "Ga6 2p": 0.35, "O241 1s": 0.13, "O195 1s": 0.13}}], "agreement_of_the_functionals_on_the_changes": {"margin": 0.1, "all methods": {"on_each_atom's_sign": {"agree": 8, "disagree": 0}, "on_each_pair's_order": {"agree": 25, "disagree": 0, "too_close_to_tell": 3}}, "r²SCAN against HSE06": {"on_each_atom's_sign": {"agree": 8, "disagree": 0}, "on_each_pair's_order": {"agree": 26, "disagree": 0, "too_close_to_tell": 2}, "mean_difference": -0.02, "mean_absolute_difference_as_percent_of_the_mean_size": 5.4, "mean_absolute_difference_in_changes_between_atoms_as_percent_of_their_mean_size": 8.3}, "PBEsol against HSE06": {"on_each_atom's_sign": {"agree": 8, "disagree": 0}, "on_each_pair's_order": {"agree": 25, "disagree": 0, "too_close_to_tell": 3}, "mean_difference": -0.0512, "mean_absolute_difference_as_percent_of_the_mean_size": 14.9, "mean_absolute_difference_in_changes_between_atoms_as_percent_of_their_mean_size": 23.4}}, "median minutes for one hole on 32 CPUs, with each functional starting from the last one's orbitals": {"PBEsol": 6.4, "r²SCAN": 5.6, "HSE06": 58.0}, "run_times": ["single points of the ground state in VASP, in PBEsol, then r²SCAN, then HSE06, 3 runs (269 to 270 atoms): 4,975 to 6,063 s each on 32 vCPUs (AMD EPYC).", "single points with a core hole in VASP, in PBEsol, then r²SCAN, then HSE06, 24 runs (269 to 270 atoms): 3,267 to 5,967 s each on 32 vCPUs (AMD EPYC, Intel Xeon)."]}